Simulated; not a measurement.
{"formula": "BaSn(BO3)2", "space_group": "R-3", "property": "Mössbauer parameters", "of": {"nucleus": "119Sn"}, "method": {"name": "r²SCAN", "program": "dft", "known_error": "In our tests its isomer shifts missed 27 measured ones by 0.12 mm/s on average, and its splittings were typically a quarter off, and too large for tin(II)."}, "notes": ["The parameters are for atoms at rest. Velocities are for the γ ray of 23.87 keV. The splitting has the sign of eQVzz, for the excited level's tabulated quadrupole moment Q of −132 mb (Stone, IAEA, INDC(NDS)-0833, 2021).", "The isomer shift is against CaSnO₃ or SnO₂, from the density at the nucleus by a straight line that is fitted to the measured shifts of 27 sites. How well it ranks similar crystals hasn't been tested.", "Spin–orbit coupling is left out, which can move the gradients at and beside Sn. In our tests it moved some heavy elements' by next to nothing, and Bi's in Bi₂Se₃ by over half.", "The remaining notes are on the crystal's structure and ground state.", "The gap in r²SCAN is typically 20 to 30% too narrow, by our tests."], "values": {"sites": {"Sn": {"isomer_shift_mm_per_s": -0.1, "quadrupole_splitting_mm_per_s": -0.08, "Vzz_1e21_V_per_m2": 1.02, "asymmetry": 0, "Vzz_axis": "along c"}}}, "structure": {"cell": {"a": 5.039, "c": 17.624}, "sites": [["Ba", "3a", 0, 0, 0], ["Sn", "3b", 0, 0, 0.5], ["B", "6c", 0, 0, 0.2315], ["O", "18f", 0.0335, 0.4337, 0.9021]], "relaxed_in": "r²SCAN", "starting_structure": "a calculated one, made by putting other elements into a structure from the Materials Project or the Crystallography Open Database and relaxing it with the learned potential PET-OMat"}, "ground_state": {"method": "r²SCAN", "program": "dft", "energy_above_hull_meV_per_atom": 0, "magnetic_order": "none"}, "notes_on_the_results": {"notes": ["By Löwdin's projections, Sn's valence shell holds 0.77 s and 1.40 p electrons, of which the p orbital along the axis of Vzz holds 0.47 electrons, and the two across it 0.46 each on average. These counts move charge from anions to cations, so they compare only between sites with like neighbours, and to about 0.03 electron. In our tests an imbalance of under 0.2 electron followed the gradient poorly. In a few test crystals an s electron was worth about +3.6 mm/s of shift, and a p electron −0.4."]}, "run_times": {"this_property": ["r²SCAN single point with electric field gradients (10 atoms, 320 k-points): 10 s on 4 vCPUs (Intel Xeon).", "r²SCAN single point (10 atoms, 320 k-points): 11 s on 4 vCPUs (AMD EPYC).", "Together these used 84 vCPU-seconds."]}}